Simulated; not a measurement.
{"formula": "Y3Au3Bi4", "space_group": "I-43d", "property": "point defect", "of": {"defect": "Fe on Y's site"}, "method": {"name": "r²SCAN+rVV10 supercell at one k-point, searched from several starting structures in PBEsol, corrected for its size, and set against HSE06's band edges", "program": "VASP 6.6.1, with our DFT code for the band edges and the permittivity, and pydefect 0.10.1 for the correction", "known_error": "Twenty-nine levels of Ti to Cu, nearly all in tetrahedral semiconductors, were 0.2 eV from measured ones on average, but both in gaps of over 3.5 eV were 0.8 too high; formation energies were 0.5 eV off for Schottky and Frenkel pairs, nearly all in halides, and a like calculation of neutral oxygen vacancies was 0.8 eV off."}, "notes": ["Charges from +1 to −3 were calculated, in a supercell of 60 atoms whose images lie 10.1 Å apart. There, at one mean-value k-point, away from Γ, VASP relaxed 35 defect structures with PBEsol, and then, with r²SCAN+rVV10, the best at each charge that the defect held. A relaxation stops, often at its first step in the second functional, once it is predicted to gain under 4 meV more in the first or 8 meV in the second, and that gain is counted. One that runs out of steps may have up to 50 meV left. The size correction (after Kumagai and Oba) uses a static permittivity of 38.", "The remaining notes are on the crystal's structure and ground state.", "Without spin–orbit coupling, the gap in r²SCAN+rVV10 of a compound of Pb, Bi or Po can be far wider than the real one, as it is in PbTe and Bi₂Te₃.", "With spin–orbit coupling a gap in r²SCAN+rVV10 is usually too narrow, so it needn't be nearer the real one than the gap without."], "caution": "Some of these results are doubtful; see the notes after them.", "structure": {"cell": {"a": 10.061}, "sites": [["Y", "12a", 0.375, 0, 0.25], ["Au", "12b", 0.875, 0, 0.25], ["Bi", "16c", 0.0904, 0.0904, 0.0904]], "relaxed_in": "r²SCAN+rVV10", "starting_structure": "a calculated one from the Alexandria database"}, "values": {"host_band_gap_eV": 0.74, "stable_charges": null, "transition_levels": [{"charges": "0/-1", "above_valence_band_eV": null, "below_conduction_band_eV": null}, {"charges": "-1/-2", "above_valence_band_eV": 0.55, "below_conduction_band_eV": 0.2}], "formation_energy_with_fermi_level_at_valence_band_top_eV": {"0": 2.78, "-1": 2.8, "-2": 3.35, "-3": 4.64}, "formation_energy_with_fermi_level_in_mid_gap_eV": 2.43, "growth_for_these_energies": {"favours_the_defect": "most", "chemical_potentials_from_elements_at_0_K_eV": {"Fe": 0.0, "Y": -2.32}, "in_equilibrium_with": ["elemental Bi", "elemental Fe", "solid YAu₃ from the Materials Project"]}, "unpaired_electrons": {"0": 5, "-1": 4, "-2": 3}, "capture_of_a_carrier": {"charge_before": -2, "captures": "hole", "zero_phonon_line_eV": 0.55, "relaxation_energy_eV": null, "mean_phonon_energy_meV": null, "huang_rhys_factor": null, "classical_barrier_to_nonradiative_capture_eV": null, "emission_peak_if_radiative_eV": null, "emission_width_at_300_K_eV": null}}, "ground_state": {"method": "r²SCAN+rVV10", "program": "our DFT code", "energy_above_hull_meV_per_atom": 0, "magnetic_order": "none"}, "notes_on_the_results": {"notes": ["Aligned by the mean electrostatic potential, HSE06's valence-band top lies 0.11 eV below r²SCAN+rVV10's, and its conduction-band bottom 0.07 eV above r²SCAN+rVV10's, whose gap is 0.57 eV with the supercell's settings. These values leave out spin–orbit coupling, which narrows the ground state's gap by 0.18 eV. Unless it is said below, a deep level stays put while those edges move, so its depth changes by that edge's shift.", "At a charge of 0 the hole has a wide orbital made of the band's own states, so that hole's energy is counted from the valence-band top, and moves with it from r²SCAN to HSE06.", "At a charge of −1, with four unpaired electrons and 88% of the atoms' spin on one Fe, it has 3 Au at 2.69 to 3.03 Å, 4 Bi at 2.75 to 3.44 Å and 1 Y at 3.63 Å, where Y had 4 Au at 3.08 Å and 8 Bi at 3.41 to 3.56 Å (of which 1 Au is now 4.36 Å away and 4 Bi are now 3.78 to 4.39 Å away), and lies 1.2 Å off the site. At a charge of −2, with three unpaired electrons and 92% of the atoms' spin on one Fe, it has 4 Bi at 2.57 to 3.57 Å, 2 Au at 2.70 Å and 2 Y at 3.11 Å, where Y had 4 Au at 3.08 Å and 8 Bi at 3.41 to 3.56 Å (of which 2 Au are now 3.85 to 5.24 Å away and 4 Bi are now 4.11 to 5.18 Å away), and lies 2.1 Å off the site. At a charge of 0, with five unpaired electrons and 75% of the atoms' spin on one Fe, it has 3 Au at 2.65 to 3.30 Å, 4 Bi at 2.71 to 3.43 Å and 2 Y at 3.53 to 3.72 Å, where Y had 4 Au at 3.08 Å and 8 Bi at 3.41 to 3.56 Å (of which 1 Au is now 4.55 Å away and 4 Bi are now 3.75 to 4.59 Å away), and lies 1.4 Å off the site.", "At a charge of −2 the defect can capture a hole from the valence-band top, which frees 0.55 eV. The energy that the atoms then give to phonons is uncertain, since before they move the captured carrier may lie partly in a band, so it isn't given, and nor is what follows from it. Any error in HSE06's gap passes into these energies. Transitions within Fe's own d or f shells weren't calculated.", "Where Fe has a partly filled d or f shell, its levels are less sure, since r²SCAN misplaces such a shell. That near the conduction-band bottom, and at so high a charge, (−1/−2) may not lie in the gap at all, given the error of the correction for the cell's size.", "These further numbers aren't settled. A state at a charge of +1 isn't counted, since a carrier is too loosely held for this method to be trusted on its energy. If it is counted, then by r²SCAN+rVV10's own states, at +1, 0, −1, −2 and −3, (+1/−1) lies 0.08 eV above the valence-band top. A carrier in a wide orbital is counted from its band edge there, and moves with it from r²SCAN to HSE06. The energy of so spread a hole depends on the cell. At its one k-point, the perfect crystal's highest filled level lies 0.14 eV below the valence-band top. With the Fermi level at (0/−1), the uncounted state at a charge of +1 lies 0.10 eV below the two that cross there. That leaves the list of stable charges and the level (0/−1) unsettled.", "These numbers aren't settled, and are only for information. The charges that came out stable are 0, −1 and −2. Counted from the valence-band top, the runs put the level (0/−1) at 0.03 eV.", "At a charge of −3, where it isn't stable, the last carriers may be the band's own, which only so small a cell holds near the defect. At a charge of −2 it has moved so far that it is really an interstitial beside a vacancy. Only the nearest neighbours are listed, so longer bonds may be left out.", "The remaining notes are on the crystal's structure and ground state.", "The ground state's band edges weren't searched for again with spin–orbit coupling, so its gap with that may be too wide."]}, "run_times": {"this_property": ["Our DFT code, r²SCAN single point, 2 runs (20 atoms): 17 s (3×3×3 k-mesh) and 31 s (5×5×5 k-mesh) on 4 vCPUs (AMD EPYC).", "Our DFT code, r²SCAN single point with band energies, 3 runs (20 atoms, 4×4×4 k-mesh): from 13 s (bands at 20 k-points) to 18 s (bands at 19 k-points) on 16 vCPUs (AMD EPYC), summing to 47 s.", "Our DFT code, r²SCAN single point with band energies (20 atoms, 32 k-points, bands at 4 k-points): 23 s on 4 vCPUs (AMD EPYC).", "Our DFT code, HSE06 single point with band energies (20 atoms, 3×3×3 k-mesh, bands at 3 k-points): 2.8 min on 16 vCPUs (AMD EPYC).", "Our DFT code, r²SCAN DFPT Γ-point phonons, permittivity and Born charges with their ground state (20 atoms, 5×5×5 k-mesh, further k-points of its own for the field's response): 4.3 min on 16 vCPUs (AMD EPYC).", "pydefect, finite-size charge corrections, 34 runs: 2 to 3 s each on 4 vCPUs, summing to 80 s.", "Its runs, timed or not, include those on the perfect crystal, and any on an element, but not those behind its hull of competing phases."]}}